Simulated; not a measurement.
{"formula": "La(BF4)3", "space_group": "P6_3/m", "property": "band gap under pressure", "method": {"name": "r²SCAN, from cells of slightly less and more volume with the shape and atoms relaxed, at 0 K", "program": "dft", "known_error": "In our tests of r²SCAN on nine mostly stiff crystals without moments, the gap's dE/d ln V was on average 1.0 eV from the measured one and its dE/dP 7 meV per GPa, though a soft crystal's error per GPa can be many times that."}, "notes": ["The remaining notes are on the crystal's structure and ground state.", "The gap of a halide in r²SCAN is typically 25 to 35% too narrow, by our tests."], "structure": {"cell": {"a": 9.113, "c": 5.895}, "sites": [["La", "2c", "1/3", "2/3", 0.25], ["B", "6h", 0.3846, 0.0935, 0.25], ["F", "6h", 0.0243, 0.4698, 0.25], ["F", "6h", 0.2161, 0.0152, 0.25], ["F", "12i", 0.1996, 0.7421, 0.5563]], "relaxed_in": "r²SCAN", "starting_structure": "a guess, made by putting other elements into another crystal's structure, and relaxing or resizing it with learned potentials"}, "values": {"gap_slope_with_pressure_meV_per_GPa": 138, "gap_slope_with_log_volume_eV": -2.35, "least_direct_gap_slope_with_log_volume_eV": -2.34, "hydrostatic_bulk_modulus_GPa": 17.1}, "ground_state": {"method": "r²SCAN", "program": "dft", "energy_above_hull_meV_per_atom": 0, "band_gap_eV": 6.37, "magnetic_order": "none"}, "notes_on_the_results": {"notes": ["With 2% less and more volume (steps of 0.02 in ln V), and the shape and atoms relaxed, the pressure changes by +0.37 and −0.31 GPa, which is a bulk modulus of 17.1 GPa. Each 1% of volume changes a by 0.50% and c by −0.01%.", "The r²SCAN gap changes by +48 meV when squeezed and by −46 meV when stretched, so dE/d ln V is −2.35 eV and dE/dP is 137.6 meV per GPa.", "The least direct gap changes by +48 meV when squeezed and by −46 meV when stretched, so its dE/d ln V is −2.34 eV and its dE/dP is 137.4 meV per GPa."]}, "run_times": {"this_property": ["r²SCAN relaxation in a fixed cell, 5 runs (32 atoms, 112 k-points): from 11 s (2 steps) to 23 s (6 steps) on 16 vCPUs (AMD EPYC), summing to 85 s.", "r²SCAN single point with band energies, 3 runs (32 atoms, 36 k-points, bands at 35 k-points): 9 to 11 s each on 16 vCPUs (AMD EPYC), summing to 31 s.", "Together these used 31 vCPU-minutes."]}}